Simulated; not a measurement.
{"formula": "BaEuCu2P2", "space_group": "P-3m1", "property": "band gap", "method": {"name": "HSE06, without phonons or spin–orbit coupling", "program": "dft", "known_error": "In our tests HSE06 closed several narrow gaps, of up to 0.3 eV, and an optical one of 0.75 eV. A zero can also be false where the real crystal has a lower symmetry."}, "notes": ["The run keeps the crystal's symmetry, so it could miss a gap that needs orbitals or charges to order.", "The remaining notes are on the crystal's structure and ground state.", "r²SCAN puts Eu's filled 4f levels too high, which narrows the gap of a compound of divalent Eu or closes it, and its volume can be 5% too small.", "r²SCAN can choose the wrong magnetic order in a metal."], "caution": "The crystal's structure or ground state is in some doubt; see the notes after the results.", "values": {"band_gap_eV": 0.0}, "structure": {"cell": {"a": 4.104, "c": 8.752}, "sites": [["Ba", "1a", 0, 0, 0], ["Eu", "1b", 0, 0, 0.5], ["Cu", "2d", "1/3", "2/3", 0.2699], ["P", "2d", "1/3", "2/3", 0.7291]], "relaxed_in": "r²SCAN", "starting_structure": "a calculated one from the Open Quantum Materials Database"}, "ground_state": {"method": "r²SCAN", "program": "dft", "energy_above_hull_meV_per_atom": 2, "band_gap_eV": 0.0, "magnetic_order": "ferromagnetic", "kind_of_order_is_decided_in_this_method": false}, "notes_on_the_results": {"notes": ["Neither spin has a gap at the Fermi level in HSE06.", "The remaining notes are on the crystal's structure and ground state.", "The magnetic order is undecided, since the lowest states are too close to rank with confidence."]}, "run_times": {"this_property": ["HSE06 single point with band energies, 2 runs (6 atoms, 144 k-points, bands at 5 k-points, spin-polarised): 42 to 69 s each on 16 vCPUs (Intel Xeon).", "PBEsol+U single point, 2 runs (6 atoms, 36 k-points, spin-polarised): 5 to 10 s each on 4 vCPUs (Intel Xeon).", "PBEsol+U search for the lowest filling of the orbitals (6 atoms, 36 k-points, spin-polarised, light settings): 8 s on 4 vCPUs (Intel Xeon).", "Together these used 31 vCPU-minutes."]}}